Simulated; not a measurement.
{"formula": "La4AuTe3", "space_group": "Cmmm", "property": "Mössbauer parameters", "of": {"nucleus": "197Au"}, "method": {"name": "r²SCAN+rVV10", "program": "dft", "known_error": "Those of linear gold(I) were 11 to 38% too small, and those of square-planar gold(III) up to 1.9 mm/s off, most of all where the measured one is near zero. These runs use the DFT code's usual PAW data, as the ground state did."}, "notes": ["The hyperfine field rests on the calculated magnetic order, leaves out its orbital and dipolar parts, which can be as large, and isn't given as a value. It has hardly been tested at this nucleus, and may be several times off.", "Spin–orbit coupling is left out, which can move the gradients at and beside Au and Te. In our tests it moved some heavy elements' by next to nothing, and Bi's in Bi₂Se₃ by over half.", "The gradients are those of the magnetic state, whose order, uneven filling of the orbitals or slight distortion can give a site a gradient or an asymmetry that the structure's symmetry forbids.", "Where the asymmetry is near 1, the signs and Vzz's axis say little.", "The line was fitted to shifts from −1.47 to +2.45 mm/s, so one outside that range may be further off."], "caution": "The crystal's structure or ground state is in some doubt; see the notes after the results.", "values": {"sites": {"Au": {"isomer_shift_mm_per_s": null, "quadrupole_splitting_mm_per_s": -2.69, "Vzz_1e21_V_per_m2": -22.6, "asymmetry": 0.88, "Vzz_axis": "along b (towards a neighbouring La)", "contact_hyperfine_field_T": null}}}, "structure": {"cell": {"a": 9.249, "b": 12.893, "c": 4.42}, "sites": [["La", "4g", 0.2685, 0, 0], ["La", "4j", 0, 0.2544, 0.5], ["Au", "2c", 0.5, 0, 0.5], ["Te", "2d", 0, 0, 0.5], ["Te", "4e", 0.25, 0.25, 0]], "relaxed_in": "r²SCAN+rVV10", "starting_structure": "a calculated one from the Alexandria database"}, "ground_state": {"method": "r²SCAN+rVV10", "program": "dft", "energy_above_hull_meV_per_atom": 23, "magnetic_order": "ferromagnetic", "kind_of_order_is_decided_in_this_method": false}, "notes_on_the_results": {"notes": ["The parameters are for atoms at rest. Velocities are for the γ ray of 77.3 keV. The splitting has the sign of eQVzz, for the ground level's tabulated quadrupole moment Q of +547 mb (Stone, IAEA, INDC(NDS)-0833, 2021).", "At Au the isomer shift comes out as +8.12 mm/s.", "At Au the calculation gives a contact hyperfine field of −24.7 T, counted as positive along the crystal's net spin moment.", "By Löwdin's projections in the DFT code, Au's d orbitals hold 9.54 electrons, and dxy + dx²−y² − (dxz + dyz)/2 − dz² is −0.01, with z along the axis of Vzz. These counts move charge from anions to cations, so they compare only between sites with like neighbours, and to about 0.03 electron. A positive imbalance makes Vzz more positive, but uneven p orbitals, which aren't counted, often outweigh it.", "The isomer shift is against a source in Pt, from the density at the nucleus by a straight line that is fitted to the measured shifts of 12 sites. It misses those by nearly a fifth of their range, so the shift isn't given as a value.", "The remaining notes are on the crystal's structure and ground state.", "The magnetic order is undecided, since a rougher run with opposed spins, which are slight within the atomic spheres, ended near or below parallel spins and wasn't followed up. DFT often gives a metal weak moments that the real one lacks, so this one's may not be real."]}, "run_times": {"this_property": ["r²SCAN+rVV10 single point with electric field gradients (8 atoms, 1,620 k-points, spin-polarised): 4.0 min on 16 vCPUs (Intel Xeon).", "r²SCAN+rVV10 single point with electric field gradients on a coarser k-mesh as a check (8 atoms, 768 k-points, spin-polarised): 69 s on 16 vCPUs (Intel Xeon).", "r²SCAN+rVV10 single point (8 atoms, 336 k-points, spin-polarised): 47 s on 16 vCPUs (AMD EPYC).", "Together these used 94 vCPU-minutes."]}}